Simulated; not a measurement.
{"series": "W adatoms on free-standing monolayers", "what_changes": "the monolayer", "about": "These values are gathered from the members' own records, and the series may have further members that aren't given here. A pair of members is compared in the methods that have both. The methods disagree on it if two put it in opposite orders, each by more than any stated margin, and it's otherwise too close to tell if one is within that margin. Signs are counted likewise. A percentage is null where the mean size is within the margin. Agreement between methods doesn't show that they're right.", "quantities": [{"quantity": "barrier for hopping, in the easiest direction, in eV", "methods_and_checks": ["Plane-wave PAW in the DFT code. Sites and paths were searched on a learned potential that was corrected to each member's first method, and were converged in every semilocal one, while any hybrid's values are single points. A barrier for hopping is the highest saddle on the lowest route that was found from the adatom's lowest site to a copy of it, less that site's energy. On flat faces, mostly of metals, r²SCAN+rVV10's barriers have a median error of 26% against 87 measurements, which misses our mark of 20%. Only 9 of them weren't on metals."], "members": [{"member": "graphene", "note": "Its own record lists a doubt.", "r²SCAN+rVV10": 0.007, "rev-vdW-DF2": 0.072, "PBEsol": 0.277}, {"member": "monolayer 1T-HfSe₂", "r²SCAN+rVV10": 1.044, "rev-vdW-DF2": 0.954, "PBEsol": 1.053, "HSE06": 1.193}, {"member": "monolayer 1T-HfS₂", "r²SCAN+rVV10": 1.186, "rev-vdW-DF2": 0.995, "PBEsol": 1.012, "HSE06": 1.221}, {"member": "monolayer WSe₂", "note": "Its own record lists a doubt, and the adatom is only metastable on the surface. A rearranged structure has an adsorption energy of -3.95 eV in r²SCAN+rVV10.", "r²SCAN+rVV10": 0.236, "HSE06": 0.126}, {"member": "monolayer WS₂", "note": "Its own record lists a doubt, and the adatom is only metastable on the surface. A rearranged structure has an adsorption energy of -4.04 eV in r²SCAN+rVV10.", "r²SCAN+rVV10": 0.356, "HSE06": 0.247}, {"member": "monolayer h-BN", "note": "Its own record lists a doubt.", "r²SCAN+rVV10": 0.015, "rev-vdW-DF2": 0.008, "PBEsol": 0.036, "HSE06": 0.005}]}, {"quantity": "adsorption energy, in eV", "methods_and_checks": ["Plane-wave PAW in the DFT code. Sites and paths were searched on a learned potential that was corrected to each member's first method, and were converged in every semilocal one, while any hybrid's values are single points. An adsorption energy is from the clean slab and the free atom, and is negative where the atom binds. Against 26 measured adsorption energies of metal atoms, nearly all on metals, r²SCAN+rVV10's median error is 26% (0.53 eV; always guessing the measured median gives 15%), and it binds too strongly in 21. That misses our mark of 10%."], "members": [{"member": "graphene", "note": "Its own record lists a doubt.", "r²SCAN+rVV10": -0.584, "rev-vdW-DF2": -0.726, "PBEsol": -1.029}, {"member": "monolayer 1T-HfSe₂", "r²SCAN+rVV10": -4.053, "rev-vdW-DF2": -4.83, "PBEsol": -5.36, "HSE06+D3(BJ)": -4.235}, {"member": "monolayer 1T-HfS₂", "r²SCAN+rVV10": -4.336, "rev-vdW-DF2": -5.107, "PBEsol": -5.68, "HSE06+D3(BJ)": -4.482}, {"member": "monolayer 1T-PtS₂", "note": "Its own record lists a doubt, and the adatom is only metastable on the surface. A rearranged structure has an adsorption energy of -6.34 eV in r²SCAN+rVV10.", "r²SCAN+rVV10": -3.835, "PBEsol": -4.76, "HSE06+D3(BJ)": -3.795}, {"member": "monolayer 1T-SnS₂", "note": "Its own record lists a doubt, and the adatom is only metastable on the surface.", "r²SCAN+rVV10": -5.208, "PBEsol": -6.359, "HSE06+D3(BJ)": -5.033}, {"member": "monolayer MoSe₂", "note": "Its own record lists a doubt, and the adatom is only metastable on the surface. A rearranged structure has an adsorption energy of -4.41 eV in r²SCAN+rVV10.", "r²SCAN+rVV10": -1.577, "HSE06+D3(BJ)": -1.773}, {"member": "monolayer MoS₂", "note": "Its own record lists a doubt, and the adatom is only metastable on the surface. A rearranged structure has an adsorption energy of -4.42 eV in r²SCAN+rVV10.", "r²SCAN+rVV10": -1.88, "HSE06+D3(BJ)": -2.098}, {"member": "monolayer MoTe₂", "note": "Its own record lists a doubt, and the adatom is only metastable on the surface. A rearranged structure has an adsorption energy of -4.99 eV in r²SCAN+rVV10.", "r²SCAN+rVV10": -1.641, "HSE06+D3(BJ)": -1.903}, {"member": "monolayer WSe₂", "note": "Its own record lists a doubt, and the adatom is only metastable on the surface. A rearranged structure has an adsorption energy of -3.95 eV in r²SCAN+rVV10.", "r²SCAN+rVV10": -1.177, "HSE06+D3(BJ)": -1.387}, {"member": "monolayer WS₂", "note": "Its own record lists a doubt, and the adatom is only metastable on the surface. A rearranged structure has an adsorption energy of -4.04 eV in r²SCAN+rVV10.", "r²SCAN+rVV10": -1.421, "HSE06+D3(BJ)": -1.567}, {"member": "monolayer h-BN", "note": "Its own record lists a doubt.", "r²SCAN+rVV10": -0.339, "rev-vdW-DF2": -0.353, "PBEsol": -0.321, "HSE06+D3(BJ)": -0.442}]}]}